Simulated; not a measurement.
{"formula": "Cd2Sb2O7", "space_group": "Imma", "property": "band gap under pressure", "method": {"name": "r²SCAN, from cells of slightly less and more volume with the shape and atoms relaxed, at 0 K", "program": "dft", "known_error": "In our tests of r²SCAN on nine mostly stiff crystals without moments, the gap's dE/d ln V was on average 1.0 eV from the measured one and its dE/dP 7 meV per GPa, though a soft crystal's error per GPa can be many times that."}, "notes": ["The slopes leave out spin–orbit coupling, which can change them.", "The remaining notes are on the crystal's structure and ground state.", "A real form can lie above another if it is made at high pressure or temperature. DFT can also misrank two forms, as r²SCAN puts rutile above anatase, and hcp Co above bcc.", "The gap of an oxide of Zn, Cd, In or tetravalent Sn in r²SCAN is often half the real one."], "values": {"gap_slope_with_pressure_meV_per_GPa": 44.0, "gap_slope_with_log_volume_eV": -7.53, "least_direct_gap_slope_with_log_volume_eV": -7.53, "hydrostatic_bulk_modulus_GPa": 171}, "structure": {"cell": {"a": 7.244, "b": 10.228, "c": 7.388}, "sites": [["Cd", "4a", 0, 0, 0], ["Cd", "4c", 0.25, 0.25, 0.25], ["Sb", "4b", 0, 0, 0.5], ["Sb", "4d", 0.25, 0.25, 0.75], ["O", "4e", 0, 0.25, 0.8468], ["O", "8h", 0, 0.0968, 0.2633], ["O", "16j", 0.2065, 0.1177, 0.5634]], "relaxed_in": "r²SCAN", "starting_structure": "a calculated one from the Materials Project"}, "ground_state": {"method": "r²SCAN", "program": "dft", "energy_above_hull_meV_per_atom": 12, "band_gap_eV": 1.51, "band_gap_with_spin_orbit_eV": 1.51, "magnetic_order": "none"}, "notes_on_the_results": {"notes": ["With 2% less and more volume (steps of 0.02 in ln V), and the shape and atoms relaxed, the pressure changes by +3.58 and −3.26 GPa, which is a bulk modulus of 171 GPa. Each 1% of volume changes a by 0.27%, b by 0.29% and c by 0.44%.", "The r²SCAN gap changes by +150 meV when squeezed and by −151 meV when stretched, so dE/d ln V is −7.53 eV and dE/dP is 44.0 meV per GPa.", "The gap stays direct, so the least direct gap has nearly the same slope.", "The remaining notes are on the crystal's structure and ground state.", "The crystal lies 12 meV per atom above another structure of this formula, one from the Materials Project in space group Fd-3m."]}, "run_times": {"this_property": ["r²SCAN relaxation in a fixed cell, 6 runs (22 atoms, 5×5×5 k-mesh): from 7 s (2 steps) to 34 s (4 steps) on 16 vCPUs, summing to 1.7 min.", "r²SCAN single point with band energies, 3 runs (22 atoms, bands at 18 k-points): from 28 s (48 k-points) to 29 s (45 k-points) on 4 vCPUs (Intel Xeon), summing to 85 s.", "Together these used 33 vCPU-minutes."]}}